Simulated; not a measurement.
{"formula": "Na2PbNpS4", "space_group": "P2/m", "property": "effective masses", "method": {"name": "r²SCAN without spin–orbit coupling or phonons, as the bare bands' conductivity masses, averaged over each edge's carriers at 300 K", "program": "The DFT code and BoltzTraP2 26.3.1", "known_error": "We have no test on magnets or on bands as narrow as its electrons', whose masses depend strongly on the functional, and whose real carriers often hop as small polarons."}, "notes": ["A carrier's mass is the harmonic mean over directions.", "The distance to the next band is the least at one k-point, among the states within 0.1 eV of the edge.", "The moments are held in their order, which a real crystal may have lost at 300 K. Another order, even of nearly the same energy, can halve or double a heavy mass.", "Values are capped at 50 mₑ. A heavier mass is only rough, and the interpolation's noise can make it far too light.", "In reality an actinide's 5f bands are much changed by spin–orbit coupling and by correlation, which are left out, so the figures for any edge that is made of them are only a rough guide.", "The remaining notes are on the crystal's structure and ground state.", "A partly filled 5f shell has several states in r²SCAN, and a calculation can end in one that is up to 0.1 eV per atom above the lowest, with another gap and another ranking of the magnetic orders.", "The ground state's moments on neptunium are the spins alone, without the orbital moments that spin–orbit coupling brings. The real moments on neptunium, and their order, may be quite different, or they may vanish.", "r²SCAN puts the filled 5f levels of neptunium too high and the empty ones too low, so the real gap may be much wider than r²SCAN's.", "r²SCAN can choose the wrong magnetic order, or give one to a crystal that really has none."], "caution": "Some of these results are doubtful; see the notes after them.", "values": {"electron_mass_mₑ": 12, "electron_masses_by_direction_mₑ": {"along b": 4.0, "at 5° from [10−1]": "over 50", "at 7° from [101]": "over 50"}, "electron_density_of_states_mass_mₑ": 16, "effective_density_of_conduction_states_at_300_K_per_cm3": 1.6e+21, "distance_to_the_next_conduction_band_of_its_spin_eV": 0.03, "hole_mass_mₑ": 0.96, "hole_masses_by_direction_mₑ": {"at 2° from the normal to the ab plane": 0.44, "along b": 1.7, "at 2° from a": 3.1}, "hole_density_of_states_mass_mₑ": 1.4, "effective_density_of_valence_states_at_300_K_per_cm3": 4.2e+19, "distance_to_the_next_valence_band_of_its_spin_eV": 0.21}, "structure": {"cell": {"a": 6.979, "b": 4.083, "c": 7.219, "beta": 109.43}, "sites": [["Na", "1a", 0, 0, 0], ["Na", "1f", 0, 0.5, 0.5], ["Pb", "1e", 0.5, 0.5, 0], ["Np", "1g", 0.5, 0, 0.5], ["S", "2m", 0.2662, 0, 0.7258], ["S", "2n", 0.2698, 0.5, 0.2739]], "relaxed_in": "r²SCAN", "starting_structure": "a calculated one from the Alexandria database"}, "ground_state": {"method": "r²SCAN", "program": "dft", "energy_above_hull_meV_per_atom": 20, "magnetic_order": "antiferromagnetic", "kind_of_order_is_decided_in_this_method": false}, "notes_on_the_results": {"notes": ["Electrons: 4.01 mₑ along b, 210 at 5° from [10−1] and 520 at 7° from [101], with a harmonic mean of 11.7. Their density-of-states mass, with all bands and valleys, is 15.8 mₑ. At the edge's own wavevector, the next band of its spin lies 0.17 eV higher. Among the states within 0.1 eV of the edge, that vertical distance falls to about 0.03 eV.", "The gap of these bands, 0.87 eV, is well under HSE06's, 1.68, so their edges may be other states than the real ones, or have other shapes.", "The magnetic cell is twice as large as the crystal's primitive cell. That folds the bands, so the next band can be the same one, brought from another wavevector.", "The remaining notes are on the crystal's structure and ground state.", "The magnetic order is undecided, since the lowest states are too close to rank with confidence.", "The gap depends on the order: in r²SCAN and on the same k-points, another state, with a net moment of 3.0 μB per formula unit, has a gap that is 0.13 eV narrower."]}, "run_times": {"this_property": ["r²SCAN single point with band energies, 7 runs (16 atoms, 112 k-points, spin-polarised): from 66 s to 3.5 min (both of those: bands at 320 k-points) on 16 vCPUs, summing to 15 min.", "BoltzTraP2, band interpolation and Boltzmann transport (16 atoms, 14 bands, 554 irreducible k-points): 26 s on 4 vCPUs (AMD EPYC).", "Together these used 4.1 vCPU-hours."]}}